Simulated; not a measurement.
{"formula": "CsRuO4", "space_group": "I4_1/a", "property": "relaxed structure and formation energy", "method": {"name": "r²SCAN", "program": "dft", "known_error": "On oxides and halides in our tests, it missed measured formation enthalpies by 0.07 eV per atom and volumes by 1% on average. Its competing phases and elements may have used any of our builds. Put on one zero, their energies agreed within 0.13 meV per atom in nine of ten, but about one magnetic run in fifty ended in another state."}, "notes": ["A learned potential took the relaxation's first steps, and DFT finished it. No distortion of lower symmetry was looked for, except any that an order of spins or orbitals brings, so the crystal may be unstable against one.", "The hull is built from a list of measured and predicted phases of these elements, in the same method. Most of those were relaxed by a learned potential and then loosely by DFT, which in a few left the potential's cell as it was.", "In our tests the cohesive energies of 22 transition metals missed by 0.4 eV per atom on average, and a compound carries its elements' errors in proportion.", "The formation energy is relative to bcc Cs, hcp Ru and O₂ molecules.", "Its gap is called direct or indirect in the zone of the magnetic cell, which is twice as large as the crystal's primitive cell and folds its bands.", "The calculation leaves out spin–orbit coupling, which is strong on Ru, and can change or remove the moments, and with them the order and any gap.", "r²SCAN can choose the wrong magnetic order, or give one to a crystal that really has none."], "caution": "Some of these results are doubtful; see the notes after them.", "structure": {"origin_choice": 2, "cell": {"a": 5.866, "c": 14.602}, "sites": [["Cs", "4a", 0, 0.25, 0.125], ["Ru", "4b", 0, 0.25, 0.625], ["O", "16f", 0.0439, 0.0067, 0.6888]], "relaxed_in": "r²SCAN", "before_relaxation": {"source": "a guess, made by putting other elements into another crystal's structure, and relaxing or resizing it with learned potentials", "space_group": "I4_1/a", "origin_choice": 2, "cell": {"a": 5.976, "c": 13.872}, "sites": [["Cs", "4a", 0, 0.25, 0.125], ["Ru", "4b", 0, 0.25, 0.625], ["O", "16f", 0.1017, 0.0371, 0.6967]]}}, "values": {"formation_energy_eV_per_atom": -1.231, "energy_above_hull_meV_per_atom": 0, "cohesive_energy_eV_per_atom": 4.29, "band_gap_eV": 0.21, "gap_is_direct": false, "least_direct_gap_eV": 0.24, "density_g_per_cm3": 3.94, "volume_Å3_per_atom": 20.94, "magnetic_order": "antiferromagnetic", "kind_of_order_is_decided_in_this_method": true, "net_moment_μB_per_formula_unit": 0.0, "dimensions_of_bonding": 3, "is_polar": false, "nearest_neighbours_Å": {"Ru–O": 1.72, "Cs–O": 3.12}, "neighbours": {"Cs": "12 O (4 at 3.12, 4 at 3.21 and 4 at 3.65 Å)", "Ru": "4 O at 1.72 Å [RuO₄ tetrahedron, angles 107 to 115°]", "O": "1 Ru at 1.72 Å and 3 Cs (1 at 3.12, 1 at 3.21 and 1 at 3.65 Å)"}, "lowest_mixture_of_other_formulas": [{"formula": "Cs3Ru2O8", "space_group": "R-3m", "share_of_atoms": 0.542, "formation_energy_eV_per_atom": -1.402, "structure_is_from": "Alexandria"}, {"formula": "CsRu2O6", "space_group": "R-3", "share_of_atoms": 0.375, "formation_energy_eV_per_atom": -1.221, "structure_is_by_analogy": true}, {"formula": "O2", "space_group": "C2/m", "share_of_atoms": 0.083, "formation_energy_eV_per_atom": -0.028, "structure_is_from": "the Materials Project"}], "energy_above_that_mixture_meV_per_atom": -11}, "notes_on_the_results": {"notes": ["The crystal's relaxation moved far from the starting structure.", "Another structure of this formula, one built by analogy with a form of CsTcO₄, in space group Pnma, lies 4 meV per atom below the crystal, which counts as a tie, and its volume is about 4% smaller.", "Without a U, the gap in r²SCAN of a compound with moments on an open d shell can be several times too narrow."]}, "run_times": {"relaxation_and_ground_state": ["The learned potential PET-MAD, first guess at the structure, which DFT may not use (12 atoms): 7 s on 4 vCPUs (AMD EPYC).", "r²SCAN single point, 4 runs (12 atoms): from 13 s (128 k-points, light settings) to 34 s (128 k-points, spin-polarised, light settings) on 4 vCPUs (Intel Xeon), summing to 90 s.", "r²SCAN single point, 6 runs (spin-polarised): from 13 s (24 atoms, 64 k-points, light settings) to 56 s (24 atoms, 216 k-points) on 16 vCPUs (Intel Xeon), summing to 3.6 min.", "r²SCAN relaxation (12 atoms, 147 k-points, spin-polarised, 8 steps): 32 s on 16 vCPUs (Intel Xeon).", "r²SCAN single point with band energies, 2 runs (24 atoms, 216 k-points, spin-polarised): 67 s (bands at 37 k-points) and 93 s (bands at 153 k-points) on 16 vCPUs (Intel Xeon).", "Together these used 1.9 vCPU-hours."]}}